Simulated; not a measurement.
{"formula": "Ta3Ni20B6", "space_group": "Fm-3m", "property": "dilute substitutional solute", "of": {"solute": "Cu"}, "method": {"name": "r²SCAN supercell, relaxed in a fixed cell and corrected for its strain", "program": "dft", "known_error": "In pure non-magnetic metals, plain r²SCAN missed 22 measured heats of solution by 0.13 eV on average and up to 0.5, 32 changes of volume by 0.6 Å³ and up to 3.8, with transition metals' the worst, and 18 bindings with a vacancy by 0.07 eV and up to 0.2, and all three heats at saturation were 0.3 to 0.7 eV too high; no compound was checked."}, "notes": ["One atom of Cu took the place of one of Ta or Ni or B in a supercell of 116 atoms that repeats every 10.5 Å, and the atoms were relaxed in the fixed cell. Each of five unlike sites was calculated.", "An element's sites are numbered in the order in which the structure lists them.", "The values leave out spin–orbit coupling."], "values": {"replaces": "Ta", "site": ["Ta", "4a", 0, 0, 0], "heat_of_solution_from_its_element_eV": -0.03, "chemical_potential_of_the_replaced_atom_for_that_heat_from_its_element_eV": -1.67, "heat_of_solution_at_saturation_eV": -0.03, "change_of_volume_Å3_per_solute_atom": -4.6}, "structure": {"cell": {"a": 10.493}, "sites": [["Ta", "4a", 0, 0, 0], ["Ta", "8c", 0.25, 0.25, 0.25], ["Ni", "32f", 0.3842, 0.3842, 0.3842], ["Ni", "48h", 0, 0.1717, 0.1717], ["B", "24e", 0.2673, 0, 0]], "relaxed_in": "r²SCAN", "starting_structure": "a calculated one from the Materials Project"}, "ground_state": {"method": "r²SCAN", "program": "dft", "energy_above_hull_meV_per_atom": 0, "magnetic_order": "none"}, "notes_on_the_results": {"notes": ["Its heat of solution on Ta1 is −0.03 eV, counted from fcc Cu (space group Fm-3m), so dissolving it gives off heat. That is for the growth of the host that favours the solute most, with a chemical potential, counted from the element at 0 K, of −1.67 eV for Ta, in equilibrium with solid Ta₂Ni₂₁B₆ from the Materials Project and solid Ni₃B from the Materials Project. The heat would be 0.32 eV on Ni2, 0.56 eV on Ta2, 0.59 eV on Ni1 and 1.95 eV on B, in the growth that favours each. So those differences needn't be site preferences. The Cu prefers the site of Ta1 to that of Ni2 by 0.43 eV where the host is grown poorest in Ta, the site of Ta1 to that of Ni2 by 0.16 eV where it is poorest in Ni, and the site of Ta1 to that of Ni2 by 0.22 eV where it is poorest in B. None of the compounds of Cu that were calculated would form first in that growth, so the heat at saturation is the same. With little or no cost even then, it may dissolve far beyond the dilute limit, or form a compound that isn't listed.", "With the Cu on Ta1, relaxing moves the nearest atoms: 12 Ni by 0.04 Å inwards; 6 B by 0.02 Å outwards. The Cu stays on the site, and as nearest neighbours has 12 Ni at 2.51 Å and 6 B at 2.83 Å. By the cell's stress and the host's bulk modulus, each atom of Cu would shrink the crystal by 4.6 Å³, or 46% of a mean atom's volume. The Cu has next to no moment.", "On Ni2 the Cu would change the volume by +1.0 Å³, and has 2 B at 2.12 Å and 1 Ni at 2.31 Å. On Ta2 it would change the volume by −2.7 Å³, and has 16 Ni at 2.41 to 2.88 Å. On Ni1 it would change the volume by +1.3 Å³, and has 3 B at 2.17 Å, 9 Ni at 2.42 to 2.60 Å and 1 Ta at 2.53 Å. On B it would change the volume by +9.7 Å³, and has 8 Ni at 2.24 to 2.27 Å.", "No site between the atoms was calculated. Each cell was relaxed again after the Cu had been pushed 0.3 Å off its place, so that no symmetry could hold it. That gained no more than 0.02 eV. A lower form may still have been missed. Zero-point motion and the entropy of vibrations are left out."]}, "run_times": {"this_property": ["Choice of a supercell, 2 runs: 1 s each on 16 vCPUs (AMD EPYC).", "r²SCAN single point, 13 runs: from 10 s (29 atoms, 8×8×8 k-mesh) to 7.2 min (116 atoms, 128 k-points) on 16 vCPUs, summing to 43 min.", "r²SCAN relaxation in a fixed cell, 15 runs (116 atoms, 3×3×3 k-mesh): from 27 s (4 steps) to 9.0 min (5 steps) on 16 vCPUs, summing to 55 min.", "Together these used 26 vCPU-hours.", "Its runs, timed or not, include those on the perfect crystal, but not any shared ones behind its elements' energies and its competing phases."]}}